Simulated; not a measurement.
{"formula": "Li2Pb9(P4O13)2(P2O7)2", "space_group": "P-1", "property": "relaxed structure and formation energy", "method": {"name": "r²SCAN", "program": "dft", "known_error": "On oxides and halides in our tests, it missed measured formation enthalpies by 0.07 eV per atom and volumes by 1% on average. Its competing phases and elements may have used any of our builds. Put on one zero, their energies agreed within 0.13 meV per atom in nine of ten, but about one magnetic run in fifty ended in another state."}, "notes": ["The values with spin–orbit coupling rest on a further run, with no atom moved. All the others leave it out. In our tests on four compounds of Pb, formation energies lay 0.12 eV per atom below measured enthalpies on average without the coupling, and 0.03 below with it.", "The hull is built from a list of measured and predicted phases of these elements, in the same method. Most of those were relaxed by a learned potential and then loosely by DFT, which in a few left the potential's cell as it was.", "Without spin–orbit coupling, which lowers free atoms of Tl, Pb, Bi and Po, the cohesive energy is too high.", "A label such as Pb1 counts that element's sites, in the structure's order.", "The formation energy is relative to bcc Li, fcc Pb, black P (measured enthalpies usually start from red P or else from white P, which lies higher) and O₂ molecules.", "Our list of phases has no other structure of this formula, so none was compared.", "The gap in r²SCAN is typically 20 to 30% too narrow, by our tests.", "With spin–orbit coupling a gap in r²SCAN is usually too narrow, so it needn't be nearer the real one than the gap without."], "caution": "Some of these results are doubtful; see the notes after them.", "values": {"formation_energy_eV_per_atom": -2.195, "energy_above_hull_meV_per_atom": 3, "cohesive_energy_eV_per_atom": 5.1, "band_gap_eV": 4.43, "gap_is_direct": false, "least_direct_gap_eV": 4.45, "density_g_per_cm3": 5.58, "volume_Å3_per_atom": 13.65, "magnetic_order": "none", "formation_energy_with_spin_orbit_eV_per_atom": -2.143, "band_gap_with_spin_orbit_eV": 4.05, "least_direct_gap_with_spin_orbit_eV": 4.07, "dimensions_of_bonding": 3, "is_polar": false, "nearest_neighbours_Å": {"P–O": 1.49, "Li–O": 1.94, "Pb–O": 2.36}, "neighbours": {"Li": "4 O at 1.94 to 2.01 Å [LiO₄ tetrahedron, angles 94 to 127°]", "Pb1 and Pb2": "8 O at 2.51 to 2.98 Å [more O from 3.22 Å]", "Pb3": "8 O at 2.58 to 2.75 Å", "Pb4": "5 O at 2.36 to 2.93 Å [2 more O at 3.14 to 3.22 Å]", "Pb5": "6 O at 2.41 to 2.90 Å [1 more O at 3.05 Å]", "P1, P2, P3, P4, P5 and P6": "4 O at 1.49 to 1.65 Å", "O1, O8, O10, O13, O17, O18 and O19": "1 P at 1.49 to 1.53 Å and 2 Pb at 2.38 to 2.76 Å", "O2 and O4": "1 P at 1.51 to 1.52 Å, 1 Li at 1.96 to 1.98 Å and 2 Pb at 2.66 to 2.94 Å", "O3, O11, O15 and O16": "2 P at 1.58 to 1.65 Å (125 to 140° apart)", "O5, O9 and O14": "1 P at 1.51 to 1.54 Å and 2 Pb (1 at 2.36 to 2.46 and 1 at 2.74 to 2.90 Å)", "O6 and O12": "1 P at 1.49 to 1.51 Å, 1 Li at 1.94 to 2.01 Å and 1 Pb at 2.58 Å", "O7 and O20": "1 P at 1.51 to 1.53 Å and 3 Pb (1 at 2.41 to 2.54 and 2 at 2.93 to 3.05 Å)"}, "shortest_distances_of_other_pairs_Å": {"Pb–P": 3.22, "Li–Pb": 3.44, "Pb–Pb": 3.6}, "lowest_mixture_of_other_formulas": [{"formula": "Pb2P2O7", "space_group": "P-1", "share_of_atoms": 0.698, "formation_energy_eV_per_atom": -2.141, "structure_is_from": "the Materials Project"}, {"formula": "LiPb2P5O15", "space_group": "Pc", "share_of_atoms": 0.182, "formation_energy_eV_per_atom": -2.247, "structure_is_from": "the Materials Project"}, {"formula": "LiPO3", "space_group": "P2/c", "share_of_atoms": 0.119, "formation_energy_eV_per_atom": -2.458}], "energy_above_that_mixture_meV_per_atom": 3}, "measured": ["The calculation began from the structure of COD 7042447 (doi:10.1039/c7dt00509a).", "Measured: volume 13.73 Å³/atom (296 K, diffraction)."], "structure": {"cell": {"a": 7.367, "b": 7.736, "c": 15.548, "alpha": 80.48, "beta": 85.95, "gamma": 79.95}, "sites": [["Li", "2i", -0.0053, 0.4811, 0.3101], ["Pb", "1a", 0, 0, 0], ["Pb", "2i", 0.1617, 0.9745, 0.2498], ["Pb", "2i", 0.2381, 0.6399, 0.4955], ["Pb", "2i", 0.3896, 0.3077, 0.0073], ["Pb", "2i", 0.4164, 0.6817, 0.751], ["P", "2i", 0.0348, 0.6045, 0.878], ["P", "2i", 0.1847, 0.0387, 0.5903], ["P", "2i", 0.2044, 0.6365, 0.1497], ["P", "2i", 0.2753, 0.2652, 0.4257], ["P", "2i", 0.3242, 0.042, 0.8411], ["P", "2i", 0.3894, 0.265, 0.6746], ["O", "2i", 0.0005, 0.1453, 0.6102], ["O", "2i", 0.0377, 0.659, 0.7801], ["O", "2i", 0.0398, 0.5845, 0.1], ["O", "2i", 0.0913, 0.3906, 0.4274], ["O", "2i", 0.1015, 0.2626, 0.0752], ["O", "2i", 0.1381, 0.6485, 0.2432], ["O", "2i", 0.1508, 0.9847, 0.8176], ["O", "2i", 0.204, 0.842, 0.6146], ["O", "2i", 0.2267, 0.5654, 0.9149], ["O", "2i", 0.2361, 0.8179, 0.1016], ["O", "2i", 0.2461, 0.0801, 0.4906], ["O", "2i", 0.2597, 0.4313, 0.6433], ["O", "2i", 0.3094, 0.088, 0.9329], ["O", "2i", 0.3275, 0.205, 0.3382], ["O", "2i", 0.3403, 0.0954, 0.6414], ["O", "2i", 0.3503, 0.2261, 0.7781], ["O", "2i", 0.3706, 0.4921, 0.1381], ["O", "2i", 0.4082, 0.7401, 0.3426], ["O", "2i", 0.4232, 0.3402, 0.4641], ["O", "2i", 0.5039, 0.0938, 0.1742]], "relaxed_in": "r²SCAN", "before_relaxation": {"source": "a measured one from the Crystallography Open Database", "space_group": "P-1", "cell": {"a": 7.416, "b": 7.751, "c": 15.567, "alpha": 80.45, "beta": 85.28, "gamma": 79.06}, "sites": [["Li", "2i", 0, 0.494, 0.308], ["Pb", "1a", 0, 0, 0], ["Pb", "2i", 0.1657, 0.999, 0.2482], ["Pb", "2i", 0.2358, 0.6408, 0.4947], ["Pb", "2i", 0.3936, 0.3029, 0.0047], ["Pb", "2i", 0.4103, 0.675, 0.7507], ["P", "2i", 0.0313, 0.5975, 0.8778], ["P", "2i", 0.1824, 0.0448, 0.5889], ["P", "2i", 0.2138, 0.6361, 0.1472], ["P", "2i", 0.275, 0.2631, 0.4244], ["P", "2i", 0.3315, 0.0354, 0.8409], ["P", "2i", 0.3893, 0.2596, 0.674], ["O", "2i", 0.0019, 0.16, 0.6072], ["O", "2i", 0.0394, 0.6516, 0.7792], ["O", "2i", 0.0469, 0.5864, 0.1012], ["O", "2i", 0.0917, 0.3901, 0.428], ["O", "2i", 0.1042, 0.2634, 0.0783], ["O", "2i", 0.1568, 0.639, 0.2407], ["O", "2i", 0.1672, 0.9699, 0.818], ["O", "2i", 0.1924, 0.8495, 0.615], ["O", "2i", 0.2223, 0.5549, 0.9137], ["O", "2i", 0.2345, 0.8208, 0.1006], ["O", "2i", 0.2474, 0.0795, 0.4895], ["O", "2i", 0.2608, 0.4284, 0.6443], ["O", "2i", 0.3079, 0.0864, 0.9312], ["O", "2i", 0.3225, 0.2027, 0.3374], ["O", "2i", 0.3397, 0.0937, 0.6391], ["O", "2i", 0.3505, 0.2195, 0.777], ["O", "2i", 0.3818, 0.4981, 0.1284], ["O", "2i", 0.412, 0.7475, 0.3439], ["O", "2i", 0.4245, 0.3362, 0.4582], ["O", "2i", 0.4908, 0.0945, 0.1731]]}}, "notes_on_the_results": {"notes": ["DFT reaches this structure both by itself and after a learned potential has taken the relaxation's first steps. No distortion of lower symmetry was looked for, except any that an order of spins or orbitals brings, so the crystal may be unstable against one.", "Through its 4 O, Li shares an edge with 1 Pb, and corners with 4 Pb and 4 P. Through its 5 to 8 O, each Pb shares edges with 0 to 1 Li, 2 to 4 Pb and 0 to 2 P, and corners with 0 to 2 Li, 0 to 3 Pb and 4 to 6 P. Through its 4 O, each P shares an edge with 0 to 1 Pb, and corners with 0 to 1 Li, 3 to 5 Pb and 1 to 2 P (P–O–P 125 to 140°).", "The relaxed crystal is itself among the listed phases, and the Materials Project or the COD lists a sample in its space group.", "No moments survive from a start with parallel spins.", "The band gap is indirect, from the zone-boundary point k = (0.5, 0.5, 0) to the zone-boundary point k = (0.5, 0.5, 0.5). At their nearest, the two edges' k-points lie 0.21 Å⁻¹ apart. The least direct gap lies at the zone-boundary point k = (0.5, 0.5, 0.5). Here k is in the reciprocal axes of the conventional cell.", "Its band edges weren't searched for again with spin–orbit coupling, so its gap with that may be too wide."]}, "run_times": {"relaxation_and_ground_state": ["The learned potential PET-MAD, first guess at the structure, which DFT may not use (63 atoms): 34 s on 4 vCPUs (AMD EPYC).", "r²SCAN single point, 3 runs (63 atoms): from 13 s (8 k-points) to 28 s (18 k-points, spin-polarised) on 16 vCPUs (AMD EPYC), summing to 64 s.", "r²SCAN relaxation, 3 runs (63 atoms): from 22 s (8 k-points, 11 steps) to 78 s (50 k-points, 2 steps) on 16 vCPUs, summing to 2.9 min.", "r²SCAN single point with band energies, 2 runs (63 atoms, 12 k-points): 21 s (bands at 14 k-points) and 41 s (bands at 60 k-points) on 16 vCPUs.", "r²SCAN+SOC single point with band energies (63 atoms, 8 k-points, bands at 11 k-points): 69 s on 16 vCPUs (AMD EPYC).", "Together these used 1.7 vCPU-hours."]}}